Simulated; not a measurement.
{"formula": "Cs2MgZn2Se4", "space_group": "C2/m", "property": "spin–orbit splittings at the band edges", "method": {"name": "r²SCAN with spin–orbit coupling", "program": "dft", "known_error": "In our tests on 11 semiconductors with no atom heavier than tellurium, r²SCAN's split-off energies were typically 5% under the measured ones (in Carrier and Wei, arXiv:cond-mat/0403409), while its gaps are usually too narrow, and its spin splittings have had only one test against measurement (Sakano et al., arXiv:1205.3005)."}, "notes": ["The bands, and so the gap, were made self-consistent with spin–orbit coupling, with no atom moved.", "The crystal has an inversion, which with time reversal keeps every level twofold, so no band's spins are split.", "The remaining notes are on the crystal's structure and ground state.", "The gap in r²SCAN+rVV10 is typically 20 to 30% too narrow, by our tests."], "structure": {"cell": {"a": 15.719, "b": 4.038, "c": 8.178, "beta": 107.08}, "sites": [["Cs", "4i", 0.1283, 0, 0.5425], ["Mg", "2a", 0, 0, 0], ["Zn", "4i", 0.3295, 0, 0.0238], ["Se", "4i", 0.203, 0, 0.1625], ["Se", "4i", 0.4792, 0, 0.2098]], "relaxed_in": "r²SCAN+rVV10", "starting_structure": "a calculated one from the Alexandria database"}, "values": {"r²SCAN_gap_without_the_coupling_eV": 2.83, "r²SCAN_gap_with_the_coupling_eV": 2.73, "valence_top_at": "Γ", "conduction_bottom_at": "Γ", "valence_spin_splitting_meV": 0, "valence_spin_splitting_coefficient_α_eV_Å": 0, "conduction_spin_splitting_meV": 0, "conduction_spin_splitting_coefficient_α_eV_Å": 0}, "ground_state": {"method": "r²SCAN+rVV10", "program": "dft", "energy_above_hull_meV_per_atom": 29, "magnetic_order": "none"}, "notes_on_the_results": {"notes": ["Without the coupling, the valence edge at Γ has three levels within 134 meV. With it, the second pair of levels there lies 126 meV lower than the first, and the third 228 meV lower. The closest fit to one threefold level has a split-off energy of 151 meV, with the reverse of the coupling's sign in p orbitals. That doesn't count as a value, since without the coupling another level lies only 117 meV beyond them, and may be among those pairs.", "Without the coupling, the conduction edge isn't a threefold level that lies clear of the other bands, so it gets no split-off energy."]}, "run_times": {"this_property": ["r²SCAN single point, 2 runs (9 atoms): 10 s (36 k-points) and 22 s (160 k-points) on 4 vCPUs (Intel Xeon).", "r²SCAN single point with band energies, 3 runs (9 atoms, 36 k-points): from 10 s (bands at 24 k-points) to 23 s (bands at 85 k-points) on 4 vCPUs (Intel Xeon), summing to 44 s.", "r²SCAN+SOC single point with band energies (9 atoms, 36 k-points, with a search for the band edges over many further k-points): 14 s on 16 vCPUs (Intel Xeon).", "Together these used 8.8 vCPU-minutes."]}}